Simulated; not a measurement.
{"reaction": "MoCpH(CO)3 → MoCp(CO)3 + H", "what": "Loss of H from tricarbonyl(cyclopentadienyl)hydridomolybdenum as a radical, in the gas", "ligands": {"Cp": "cyclopentadienyl", "CO": "carbonyl"}, "about": "Each species is calculated as one uncharged molecule in vacuum, in its lowest form found, whatever its form in a real solid, liquid or vapour. Molecules are chosen to fill series, and some have never been made.", "series": ["Loss of X from MoCp(CO)3X as a radical, in the gas"], "method": {"program": "The DFT code, in Gaussian basis sets, with all electrons and scalar relativity (X2C).", "structures": "Shapes, conformers and spins were searched with the learned potential OrbMol-v2. The lowest few of each spin were then relaxed in PBE0-D3(BJ), which also gave the harmonic vibrations. That used x2c-TZVPPall on C and H, and the energies' basis on other atoms.", "energies": "Single points on those structures, each with a search for lower electronic states, in x2c-TZVPPall (quadruple zeta from K on) with added diffuse functions, and with no counterpoise correction. Open shells are unrestricted, and so is a singlet where that lowers it. Each species has the spin that is lowest in ωB97M-V, which is the main method. ωB97M(2) is a double hybrid. Its second-order term can fail badly for a partly filled d shell, above all in the first row.", "CCSD(T)": "On restricted Hartree–Fock orbitals, in x2c-TZVPPall, plus MP2's change on going to x2c-QZVPPall with added diffuse functions. Hf to Hg instead have cc-pwCVTZ-PP and cc-pwCVQZ-PP, with core potentials. The valence is correlated, with any shells just under it, and the rest is frozen. It isn't extrapolated to a complete basis.", "thermal_terms": "An ideal gas at 1 bar, of rigid rotors with PBE0-D3(BJ)'s unscaled harmonic vibrations. The entropy of modes under about 100 cm⁻¹ is damped by Grimme's formula. Only one conformer counts, so entropies and free energies of floppy molecules are rough. All the methods share these terms, and the spin–orbit shift.", "charges_and_bond_orders": "Intrinsic charges and spin populations come from the DFT code's own form of intrinsic atomic orbitals, and bond orders are Wiberg–Mayer indices in similar orbitals.", "spin_orbit_coupling": "Its shift is that of self-consistent two-component PBE0, in a triple-zeta basis with spin–orbit core potentials on heavy atoms. A light degenerate radical has its first-order lowering instead, and a free F, Cl or Br atom has its hydride's shift plus that lowering (an atom's from the DFT code's built-in PBE atom)."}, "check_against_measurements": "This reaction counts as unchecked, as the check had too few cases like it. On 30 measured transition metals' bond enthalpies (nearly all to F, Cl or methyl, and none of them to Zr or Hf), ωB97M-V is off by a mean of 18 kJ/mol (4.8%), and passes the marks that were set beforehand.", "check_of_the_search": "Of 139 random reactions that were searched again, with 2.5 times the effort and other random starts, 0 of 263 species and 2 of 32 saddles came out over 4 kJ/mol lower. The largest fall in a barrier was 41 kJ/mol (13%). The reaction enthalpies moved by a mean of 0.1 kJ/mol (0.04%). That leaves out 1 whose repeat hadn't ended.", "products_less_reactants": {"enthalpy_at_298_K_kJ_per_mol": {"ωB97M-V": 281.3, "PBE0-D3(BJ)": 274.9, "r²SCAN-D4": 275.8, "ωB97M(2)": 286.8, "CCSD(T)": 286.8}, "agreement": "The 5 values agree on its sign. They span 12 kJ/mol, or 4% of ωB97M-V's.", "its_parts_kJ_per_mol": {"ωB97M-V electronic energy": 296.4, "spin–orbit shift": -0.1, "PBE0-D3(BJ) zero-point energy": -20.9, "heating to 298 K": 5.9}, "PBE0-D3(BJ)_entropy_at_298_K_J_per_mol_K": 112, "ωB97M-V_Gibbs_energy_at_1_bar_kJ_per_mol": {"298 K": 248, "500 K": 225, "700 K": 202}, "D3(BJ)_dispersion's_part_of_PBE0's_value_kJ_per_mol": 3.9}, "the_broken_bond_in_PBE0-D3(BJ)": {"ligand": "H", "distances_Å": {"Mo–H": 1.7}, "bond_order": 0.58, "relaxed_force_constant_N_per_m": 206, "ligand's_intrinsic_charge_e": -0.04, "ligand's_Bader_charge_e": -0.17, "electronic_energy_to_part_the_unrelaxed_fragments_kJ_per_mol": 295, "their_relaxation_afterwards_kJ_per_mol": {"the rest": -5, "the ligand": 0}}, "ceilings_on_the_rate": {"method": "A rough ceiling, as no path was searched: the equilibrium constant, times the rate at which the two products would rejoin if every collision of hard spheres 5 Å across did so, and at most kT/h. A barrier to rejoining, a change of spin or the need to line up makes the real rate lower, perhaps by powers of ten. It's the forward rate alone, in the high-pressure limit, so a small molecule at a reactor's pressure can be far slower, and a surface far faster. The rates aren't checked against measurements, and an error of 10 kJ/mol changes one 8-fold at 300 °C. The methods share their entropies, whose error can be tenfold too, and isn't in the spread.", "200 °C": {"log10_of_the_rate_per_s": {"ωB97M-V": -14.6, "PBE0-D3(BJ)": -13.9, "r²SCAN-D4": -14.0, "ωB97M(2)": -15.2, "CCSD(T)": -15.2}, "spread_across_methods_in_powers_of_ten": 1.3, "in_ωB97M-V": {"set_by": "the products' parting", "ΔH_kJ_per_mol": 283, "log10_of_the_prefactor_of_exp(−ΔH/RT)_per_s": 16.7}}, "300 °C": {"log10_of_the_rate_per_s": {"ωB97M-V": -9.2, "PBE0-D3(BJ)": -8.6, "r²SCAN-D4": -8.7, "ωB97M(2)": -9.7, "CCSD(T)": -9.7}, "spread_across_methods_in_powers_of_ten": 1.1, "in_ωB97M-V": {"set_by": "the products' parting", "ΔH_kJ_per_mol": 284, "log10_of_the_prefactor_of_exp(−ΔH/RT)_per_s": 16.7}}, "400 °C": {"log10_of_the_rate_per_s": {"ωB97M-V": -5.4, "PBE0-D3(BJ)": -4.9, "r²SCAN-D4": -5.0, "ωB97M(2)": -5.9, "CCSD(T)": -5.9}, "spread_across_methods_in_powers_of_ten": 0.9, "in_ωB97M-V": {"set_by": "the products' parting", "ΔH_kJ_per_mol": 285, "log10_of_the_prefactor_of_exp(−ΔH/RT)_per_s": 16.7}}}, "species": [{"species": "MoCpH(CO)3", "name": "tricarbonyl(cyclopentadienyl)hydridomolybdenum", "formula": "C8H6MoO3", "spin": "singlet", "spins_tried": ["singlet", "triplet", "quintet"], "starts_relaxed": {"by the learned potential": 38, "by DFT, until clearly higher": 3}, "in_PBE0-D3(BJ)": {"bonds_to_the_centre": [{"ligand": "Cp", "count": 1, "binds": "by 5 of its 5 possible donor atoms", "distances_Å": {"Mo–C": [2.329, 2.334, 2.355, 2.358, 2.377]}, "sum_of_those_bonds'_orders": 1.15, "ligand's_intrinsic_charge_e": -0.25}, {"ligand": "H", "count": 1, "distances_Å": {"Mo–H": 1.7}, "bond_order": 0.58, "relaxed_force_constant_N_per_m": 206, "ligand's_intrinsic_charge_e": -0.04}, {"ligand": "CO", "count": 2, "distances_Å": {"Mo–C": 1.963}, "bond_order": 1.03, "relaxed_force_constant_N_per_m": 302, "ligand's_intrinsic_charge_e": -0.06}, {"ligand": "CO", "count": 1, "distances_Å": {"Mo–C": 1.976}, "bond_order": 1.03, "relaxed_force_constant_N_per_m": 277, "ligand's_intrinsic_charge_e": -0.06}], "angles_degrees": {"C–Mo–C": [80, 104], "C–Mo–Cp": [124, 126], "C–Mo–H": [64, 65, 120], "Cp–Mo–H": [117]}, "centre's_charge_e": {"intrinsic": 0.47, "Bader": 1.33}, "dipole_moment_D": 4.08, "highest_filled_level_eV": -6.6, "orbital_gap_eV": 5.54, "zero_point_energy_kJ_per_mol": 308.8, "entropy_at_298_K_J_per_mol_K": 453, "strongest_harmonic_infrared_bands_[cm⁻¹,km/mol]": [[598, 46], [691, 48], [827, 51], [2051, 2179], [2126, 740]], "atoms_Å": "Mo 0.000 0.000 0.000; C 1.655 1.348 0.942; C 0.992 0.700 2.018; C 1.233 -0.688 1.913; C 2.035 -0.909 0.769; C 2.297 0.348 0.166; H 1.689 2.411 0.764; H 0.416 1.184 2.790; H 0.863 -1.447 2.584; H 2.391 -1.866 0.421; H 2.902 0.514 -0.711; H 0.048 -1.159 -1.243; C -0.200 0.723 -1.814; O -0.280 1.140 -2.878; C -1.625 1.097 0.245; O -2.571 1.728 0.379; C -1.356 -1.423 0.094; O -2.114 -2.279 0.153"}}, {"species": "MoCp(CO)3", "name": "tricarbonyl(cyclopentadienyl)molybdenum", "formula": "C8H5MoO3", "spin": "doublet", "⟨S²⟩_in_ωB97M-V": 0.756, "spins_tried": ["doublet", "quartet", "sextet"], "starts_relaxed": {"by the learned potential": 38, "by DFT, until clearly higher": 4}, "in_PBE0-D3(BJ)": {"bonds_to_the_centre": [{"ligand": "Cp", "count": 1, "binds": "by 5 of its 5 possible donor atoms", "distances_Å": {"Mo–C": [2.325, 2.325, 2.355, 2.356, 2.38]}, "sum_of_those_bonds'_orders": 1.22, "ligand's_intrinsic_charge_e": -0.27}, {"ligand": "CO", "count": 2, "distances_Å": {"Mo–C": 1.986}, "bond_order": 1.05, "relaxed_force_constant_N_per_m": 250, "ligand's_intrinsic_charge_e": -0.09}, {"ligand": "CO", "count": 1, "distances_Å": {"Mo–C": 1.957}, "bond_order": 1.09, "relaxed_force_constant_N_per_m": 293, "ligand's_intrinsic_charge_e": -0.08}], "angles_degrees": {"C–Mo–C": [82, 99], "C–Mo–Cp": [119, 128]}, "centre's_charge_e": {"intrinsic": 0.54, "Bader": 1.29}, "centre's_intrinsic_spin_population": 0.66, "dipole_moment_D": 4.03, "highest_filled_level_eV": -6.3, "orbital_gap_eV": 2.75, "zero_point_energy_kJ_per_mol": 287.9, "entropy_at_298_K_J_per_mol_K": 450, "strongest_harmonic_infrared_bands_[cm⁻¹,km/mol]": [[500, 44], [610, 43], [821, 62], [2028, 2376], [2109, 798]], "atoms_Å": "Mo 0.000 0.000 0.000; C 1.435 -1.849 -0.259; C 1.212 -1.265 -1.529; C -0.171 -1.411 -1.841; C -0.791 -2.084 -0.761; C 0.201 -2.362 0.211; H 2.382 -1.909 0.254; H 1.961 -0.816 -2.161; H -0.653 -1.091 -2.750; H -1.834 -2.354 -0.697; H 0.041 -2.864 1.153; C -1.753 0.772 0.526; O -2.781 1.205 0.785; C 0.070 1.611 -1.110; O 0.115 2.543 -1.777; C 1.182 1.088 1.167; O 1.900 1.709 1.808"}}, {"species": "H", "name": "hydrogen atom", "formula": "H", "smiles": "[H]", "spin": "doublet", "⟨S²⟩_in_ωB97M-V": 0.75}], "run_times": ["search over shapes, conformers and spins, with the learned potential OrbMol-v2, 2 runs (17 to 18 atoms): 140 to 163 s each on 4 vCPUs (AMD EPYC).", "PBE0-D3(BJ) relaxations and vibrations, in the DFT code, 2 runs (17 to 18 atoms): 489 to 993 s each on 8 vCPUs (AMD EPYC).", "single points in four functionals, with PBE0's charges and bond orders, in the DFT code, 2 runs (17 to 18 atoms): 162 to 294 s each on 8 vCPUs (AMD EPYC).", "PBE0-D3(BJ) relaxations and vibrations, in the DFT code (1 atoms): 4 s on 4 vCPUs (Intel Xeon).", "single points in four functionals, with PBE0's charges and bond orders, in the DFT code (1 atoms): 7 s on 4 vCPUs (Intel Xeon).", "PBE0 single points without and with spin–orbit coupling, in the DFT code, 2 runs (17 to 18 atoms): 15 to 96 s each on 8 vCPUs (AMD EPYC).", "CCSD(T) in a triple-zeta basis, and MP2 in a quadruple-zeta one, in the DFT code (18 atoms): 23 s on one H100.", "CCSD(T) in a triple-zeta basis, and MP2 in a quadruple-zeta one, in the DFT code (17 atoms): 101 s on one H200.", "PBE0 single points without and with spin–orbit coupling, in the DFT code (1 atoms): 3 s on 4 vCPUs (AMD EPYC).", "CCSD(T) in a triple-zeta basis, and MP2 in a quadruple-zeta one, in the DFT code (1 atoms): 2 s on 4 vCPUs (AMD EPYC).", "PBE0-D3(BJ) single points of the two unrelaxed fragments, in the DFT code (17 atoms): 19 s on 8 vCPUs (AMD EPYC)."]}